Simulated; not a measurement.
{"formula": "Mn6AlSi", "space_group": "P4/mmm", "property": "relaxed structure and formation energy", "method": {"name": "r²SCAN", "program": "dft", "known_error": "On magnetic metals in our tests, it missed measured formation enthalpies by 0.08 eV per atom and volumes by 2% on average. Its competing phases and elements may have used one too. Put on one zero, their energies agreed within 0.13 meV per atom in nine of ten, but about one magnetic run in fifty ended in another state."}, "notes": ["A learned potential took the relaxation's first steps, and DFT finished it. No distortion of lower symmetry was looked for, except any that an order of spins or orbitals brings, so the crystal may be unstable against one.", "The hull is built from a list of measured and predicted phases of these elements, in the same method. Most of those were relaxed by a learned potential and then loosely by DFT, which in a few left the potential's cell as it was.", "In our tests the cohesive energies of 22 transition metals missed by 0.4 eV per atom on average, and a compound carries its elements' errors in proportion.", "The states at the Fermi level are averaged over about 0.1 eV.", "A label such as Mn1 counts that element's sites, in the structure's order.", "The formation energy is relative to antiferromagnetic δ-Mn (lower in r²SCAN than its usual form), fcc Al and diamond Si.", "r²SCAN can give a metal moments that are too large, or that the real one lacks, and can choose the wrong order.", "r²SCAN's large moments on Mn made several metals' volumes over 5% too large in our tests."], "caution": "Some of these results are doubtful; see the notes after them.", "values": {"formation_energy_eV_per_atom": -0.234, "energy_above_hull_meV_per_atom": 1, "cohesive_energy_eV_per_atom": 3.69, "band_gap_eV": 0.0, "states_at_fermi_level_per_eV_per_atom": 0.55, "unenhanced_sommerfeld_coefficient_mJ_per_K2_per_mol_of_atoms": 1.29, "density_g_per_cm3": 6.3, "volume_Å3_per_atom": 12.67, "magnetic_order": "ferrimagnetic", "kind_of_order_is_decided_in_this_method": true, "net_moment_μB_per_formula_unit": 3.03, "dimensions_of_bonding": 3, "is_polar": false, "nearest_neighbours_Å": {"Mn–Mn": 2.56, "Mn–Si": 2.56, "Mn–Al": 2.63}, "neighbours": {"Mn1": "8 Mn at 2.56 Å and 4 Si at 2.66 Å [cuboctahedron]", "Mn2": "8 Mn at 2.63 Å and 4 Al at 2.66 Å [cuboctahedron]", "Mn3": "8 Mn (2 at 2.56, 2 at 2.63 and 4 at 2.66 Å), 2 Si at 2.56 Å and 2 Al at 2.63 Å [cuboctahedron]", "Al": "12 Mn (8 at 2.63 and 4 at 2.66 Å) [cuboctahedron]", "Si": "12 Mn (8 at 2.56 and 4 at 2.66 Å) [cuboctahedron]"}, "shortest_distances_of_other_pairs_Å": {"Al–Al": 3.77, "Si–Si": 3.77}, "lowest_mixture_of_other_formulas": [{"formula": "Mn3Al", "space_group": "I4/mmm", "share_of_atoms": 0.5, "formation_energy_eV_per_atom": -0.186, "structure_is_from": "our own calculations"}, {"formula": "Mn3Si", "space_group": "I4/mmm", "share_of_atoms": 0.5, "formation_energy_eV_per_atom": -0.283, "structure_is_from": "our own calculations"}], "energy_above_that_mixture_meV_per_atom": 1}, "structure": {"cell": {"a": 3.766, "c": 7.148}, "sites": [["Mn", "1a", 0, 0, 0], ["Mn", "1d", 0.5, 0.5, 0.5], ["Mn", "4i", 0, 0.5, 0.2425], ["Al", "1b", 0, 0, 0.5], ["Si", "1c", 0.5, 0.5, 0]], "relaxed_in": "r²SCAN", "before_relaxation": {"source": "a calculated one from the Open Quantum Materials Database", "space_group": "P4/mmm", "cell": {"a": 3.982, "c": 5.637}, "sites": [["Mn", "1a", 0, 0, 0], ["Mn", "1d", 0.5, 0.5, 0.5], ["Mn", "4i", 0, 0.5, 0.2435], ["Al", "1b", 0, 0, 0.5], ["Si", "1c", 0.5, 0.5, 0]]}}, "notes_on_the_results": {"notes": ["The crystal's relaxation moved far from the starting structure.", "Another structure of this formula, one built by analogy with a form of Ni₆AlSi, in space group P4/mmm too but with its atoms arranged differently, lies 48 meV per atom above the crystal."]}, "run_times": {"relaxation_and_ground_state": ["The learned potential PET-OMat, first guess at the structure, which DFT may not use (8 atoms): 8 s on 4 vCPUs (Intel Xeon).", "r²SCAN single point, 43 runs (spin-polarised): from 5 s (8 atoms, 100 k-points) to 48 s (8 atoms, 490 k-points, light settings) on 4 vCPUs, summing to 13 min.", "r²SCAN single point, 7 runs (16 atoms, spin-polarised, light settings): from 7 s (256 k-points) to 27 s (245 k-points) on 16 vCPUs, summing to 2.0 min.", "r²SCAN relaxation, 10 runs (spin-polarised): from 17 s (8 atoms, 384 k-points, 2 steps) to 71 s (8 atoms, 392 k-points, 9 steps) on 4 vCPUs, summing to 7.1 min.", "r²SCAN relaxation, 3 runs (spin-polarised): from 25 s (16 atoms, 196 k-points, 2 steps) to 74 s (16 atoms, 196 k-points, 8 steps) on 16 vCPUs (Intel Xeon), summing to 2.4 min.", "r²SCAN relaxation (16 atoms, 196 k-points, spin-polarised, 23 steps): 14 s on one H100 GPU.", "r²SCAN single point, 2 runs (8 atoms, 490 k-points, spin-polarised, light settings): 1.7 to 1.8 min each on 4 vCPUs (Intel Xeon).", "r²SCAN single point with band energies (8 atoms, 968 k-points, bands at 205 k-points, spin-polarised): 20 s on 4 vCPUs (AMD EPYC 9R45).", "Together these used 2.7 vCPU-hours and 14 s of an H100."]}}